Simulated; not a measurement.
{"formula": "Tl2PbGeS4", "space_group": "P2_1/c", "property": "refractive index and optical absorption", "method": {"name": "r²SCAN with spin–orbit coupling, by independent particles, with the shift that would give HSE06's gap without the coupling, and without excitons, local fields or phonons", "program": "dft", "known_error": "In our tests it missed 15 measured gaps of compounds of Tl, Pb or Bi by 0.4 eV on average, mostly too low, and eight refractive indices were 4% too high."}, "notes": ["Each transition is smeared by 0.1 eV, which limits how well an onset is placed.", "The remaining notes are on the crystal's structure and ground state.", "The gap in r²SCAN+rVV10 is typically 20 to 30% too narrow, by our tests.", "With spin–orbit coupling a gap in r²SCAN+rVV10 is usually too narrow, so it needn't be nearer the real one than the gap without."], "caution": "The crystal's structure or ground state is in some doubt; see the notes after the results.", "structure": {"cell": {"a": 10.473, "b": 9.057, "c": 8.906, "beta": 94.06}, "sites": [["Tl", "4e", 0.0544, 0.1909, 0.0635], ["Tl", "4e", 0.2263, 0.6097, 0.9025], ["Pb", "4e", 0.4481, 0.1959, 0.1016], ["Ge", "4e", 0.26, 0.0267, 0.794], ["S", "4e", 0.0778, 0.534, 0.1758], ["S", "4e", 0.2665, 0.2262, 0.3188], ["S", "4e", 0.2939, 0.5616, 0.5255], ["S", "4e", 0.4228, 0.5325, 0.1596]], "relaxed_in": "r²SCAN+rVV10", "starting_structure": "a measured one from the Crystallography Open Database"}, "values": {"refractive_index_at_long_wavelengths": 2.83, "electronic_permittivity": 8.03, "refractive_index_at_589_nm": 3.25, "refractive_index_at_589_nm_by_polarisation": {"at 32° from c": 3.22, "along b": 3.26, "at 28° from a": 3.26}, "birefringence_at_long_wavelengths": 0.007, "birefringence_at_589_nm": 0.043, "abbe_number": null, "onset_of_direct_absorption_at_1_per_μm_eV": 2.26, "onset_above_band_gap_eV": 0.14, "onset_of_direct_absorption_at_10_per_μm_eV": 2.63, "direct_absorption_at_589_nm_per_μm": 0, "efficiency_of_an_ideal_solar_cell_0.5_μm_thick_by_direct_absorption_percent": 16.3}, "ground_state": {"method": "r²SCAN+rVV10", "program": "dft", "energy_above_hull_meV_per_atom": 0, "magnetic_order": "none"}, "notes_on_the_results": {"notes": ["Every transition is moved up by 0.35 eV, which without the coupling would make the least direct gap 2.51 eV, as in HSE06. The coupling narrows r²SCAN's least direct gap by 0.34 eV, to 1.82 eV, which the shift makes 2.17 eV. It narrows r²SCAN's band gap by 0.36 eV, and the same change turns the 2.48 eV in HSE06 into 2.12 eV.", "Some polarisation reaches 1 per μm at 2.23 eV, and at 2.33 eV all of them do, a spread of 0.10 eV. The first polarisation lies at 30° from a and the last at 30° from c, 86° apart.", "Up to 9 eV, the mean ε₂, smoothed by 0.1 eV, has a peak of 11 at 4.2 eV.", "The mean index rises by 0.5320 from 656 to 486 nm, for an Abbe number of 4.2, which doesn't count, since the crystal absorbs at or near those wavelengths.", "Sunlight (AM1.5G) offers 12.1 mA/cm² above the band gap of 2.12 eV, of which a film 500 nm thick on a mirror, with no reflection at its front, absorbs 9.8. With only the radiative loss of a perfect absorber with that gap, a film's efficiency would be 16.3%.", "Without the coupling, by the same functional and shift, absorption would reach 1 per μm at 2.64 eV, which is 0.16 eV above its band gap of 2.48 eV; the spread between polarisations would be 0.16 eV; the index at 589 nm would be 3.04; a film's efficiency would be 9.8%.", "The remaining notes are on the crystal's structure and ground state.", "The ground state's band edges weren't searched for again with spin–orbit coupling, so its gap with that may be too wide."]}, "run_times": {"this_property": ["r²SCAN single point (32 atoms, 12 k-points): 21 s on 4 vCPUs (AMD EPYC).", "r²SCAN single point (32 atoms, 54 k-points): 18 s on 16 vCPUs (AMD EPYC).", "r²SCAN single point with band energies, 4 runs (32 atoms, 12 k-points): from 14 s (bands at 10 k-points) to 33 s (bands at 36 k-points) on 16 vCPUs, summing to 83 s.", "HSE06 single point with band energies (32 atoms, 12 k-points, bands at 9 k-points): 53 s on 32 vCPUs (AMD EPYC).", "r²SCAN+SOC single point with band energies (32 atoms, 12 k-points, with a search for the band edges over many further k-points): 37 s on 16 vCPUs (AMD EPYC).", "r²SCAN+SOC single point with independent-particle optics (32 atoms, 3×3×3 k-mesh, 6×6×6 k-mesh for the optics, 614 bands): 17 min on 16 vCPUs (AMD EPYC).", "r²SCAN single point with independent-particle optics, 2 runs (32 atoms, 307 bands): 78 s (24 k-points, 12-point k-mesh for the optics, k·p interpolation between the k-points) and 2.3 min (3×3×3 k-mesh, 6×6×6 k-mesh for the optics) on 16 vCPUs (AMD EPYC).", "Together these used 6.6 vCPU-hours."]}}